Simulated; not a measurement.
{"formula": "BiNiIn2O6", "space_group": "R3", "property": "Bader charges", "method": {"name": "r²SCAN+U (U = 2.4 eV on Ni), with Bader's analysis of the density", "program": "our DFT code", "known_error": "In our tests on over 100 crystals, our DFT code's and VASP's mean charges of an element differed by 0.01 e in the median, and by about 0.3 e at most, in perchlorates, where our DFT code's match a calculation with all the electrons."}, "notes": ["A Bader charge is not an oxidation state: in a salt it's usually smaller, and in an alloy it also counts how the atoms share the space.", "Our own script averages the atoms' charges, and gives any maximum of the density on a bond between two like atoms of a non-metal or metalloid to those atoms.", "Electrons between the atoms, as in an electride, count as an atom's unless the density has a maximum there.", "The values leave out spin–orbit coupling.", "The remaining notes are on the crystal's structure and ground state.", "r²SCAN+U can choose the wrong magnetic order, or give one to a crystal that really has none."], "caution": "The crystal's structure or ground state is in some doubt; see the notes after the results.", "values": {"mean_charges_e": {"Bi": 2.14, "Ni": 1.35, "In": 1.94, "O": -1.23}, "mean_basin_volumes_Å3": {"Bi": 15.6, "Ni": 9.4, "In": 12.1, "O": 13.0}}, "structure": {"cell": {"a": 5.506, "c": 14.527}, "sites": [["Bi", "3a", 0, 0, 0], ["Ni", "3a", 0, 0, 0.4908], ["In", "3a", 0, 0, 0.2794], ["In", "3a", 0, 0, 0.7868], ["O", "9b", 0.0104, 0.2895, 0.3935], ["O", "9b", 0.0355, 0.6775, 0.5566]], "relaxed_in": "r²SCAN+U (U = 2.4 eV on Ni)", "starting_structure": "a calculated one from the Alexandria database"}, "ground_state": {"method": "r²SCAN+U", "program": "our DFT code", "energy_above_hull_meV_per_atom": 94, "magnetic_order": "ferromagnetic"}, "notes_on_the_results": {"notes": ["The remaining notes are on the crystal's structure and ground state.", "The crystal comes out as a metal with its U, which suits insulators: a U favours moments, and an order of charges or orbitals that would open a gap can be missed."]}, "run_times": {"this_property": ["Our DFT code, r²SCAN+U single point with Bader charges (10 atoms, 1,024 k-points, spin-polarised): 70 s on 16 vCPUs (AMD EPYC)."]}}